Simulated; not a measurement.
{"material": "amorphous Sb₄₀As₁₄Se₄₆", "family": "selector and phase-change alloys", "design": {"base": "Se", "second": "As", "second_percent": 14, "third": "Sb", "third_percent": 40, "fourth": null, "fourth_percent": 0}, "nominal_atomic_percent": {"As": 14.0, "Sb": 40.0, "Se": 46.0}, "method": "One cell of this glass, which learned potentials quenched from the melt and DFT then relaxed. One cell's values scatter about the glass's. The melts were cooled under a load, which was chosen to bring six trial glasses near their measured densities. So fast a quench leaves more disorder than a real glass has, and the composition may really crystallise or unmix. VASP then calculated the cells in r²SCAN+rVV10 at one k-point, without spin. A cell counts as relaxed if no force is over 0.15 eV/Å. A learned potential proposes how the ions follow a strain or a field, and directions in which it slides are pinned. That can leave one cell's modulus a fifth too high. The moduli are Voigt's averages, an upper bound. Neighbours are counted within 0.4 Å of the sum of their covalent radii but not across four-membered rings, and their means are over the atoms. The mean bond length averages each kind of bond's median. The formation energy is from the elements' crystals and molecules, whose runs had their own cutoff and k-meshes, with no correction. The electrons' responses are plain r²SCAN's. The spectrum is of independent electrons on a finer mesh, with the empty bands raised by HSE06's shift. Tauc's line is fitted where α is 100,000 to 400,000 per cm. The index is at 1550 nm, from that spectrum alone. The index leaves out the defects' absorption, below the Tauc gap or under 0.25 eV in r²SCAN. A nearly gapless cell's index can be a fifth from the others'.", "check_against_measurements": {"summary": "Against measurements on chalcogenide films and glasses, this method's mean error, and its root-mean-square error in a change, were: density 3% low and 4% (32 cases, and 1 with no value); Young's modulus 14% low and 20% (32 cases); index 7% high and 11% (18 cases); dielectric constant κ 4% high and 24% (8 cases, and 2 with no value); Tauc gap 22% low and 29% (27 cases). Over amorphous materials of all sorts, they were 1% high and 2% for 50 bond lengths, and 1% high and 13% for 53 coordination numbers. Between like materials the Tauc gap did no better than predicting no change. There were too few cases to judge dielectric constant κ. No formation energy or thermal conductivity was compared.", "properties": {"density": {"bar": "met", "least_change_taken_as_resolved": "10%"}, "Young's modulus": {"bar": "missed, with an error in a change of 20%, against a bar of 13% and 44% for predicting no change", "least_change_taken_as_resolved": "22%"}, "refractive index": {"bar": "missed, with an error in a change of 11%, against a bar of 3.5% and 22% for predicting no change", "least_change_taken_as_resolved": "13%"}, "mean bond length": {"bar": "missed, with an error in a change of 2.7% among films, against a bar of 2% and 22% for predicting no change", "least_change_taken_as_resolved": "4%"}, "mean coordination number": {"bar": "missed, with an error in a change of 13% (15% among films), against a bar of 10% and 69% for predicting no change", "least_change_taken_as_resolved": "17%"}}, "failed": {"Tauc gap, between like materials": "an error in a change of 29%, against a bar of 9% and 24% for predicting no change"}}, "atoms_in_the_cell": {"As": 14, "Sb": 40, "Se": 46}, "density_g_per_cm3": 5.295, "youngs_modulus_gpa": 24.159, "mean_coordination": 2.64, "mean_bond_length_angstrom": 2.641, "formation_energy_ev_per_atom": -0.114, "static_dielectric_constant": 24.183, "refractive_index": 3.575, "tauc_gap_ev": 1.132, "bulk_modulus_gpa": 18.281, "shear_modulus_gpa": 9.439, "electronic_dielectric_constant": 11.628, "hse06_gap_between_levels_at_gamma_ev": 1.212, "failures": [], "structure_from_the_learned_potential": {"cubic_cell_side_angstrom": 14.36, "positions_angstrom": {"As": [[2.18, 0.15, 8.436], [12.361, 3.754, 3.276], [5.598, 2.771, 2.57], [4.48, 14.191, 7.727], [1.14, 4.335, 5.404], [4.413, 14.059, 4.636], [5.778, 4.601, 4.194], [2.221, 2.637, 8.463], [7.196, 0.893, 2.683], [9.286, 2.172, 2.594], [3.183, 8.419, 8.695], [4.528, 11.811, 7.12], [5.135, 10.598, 13.898], [0.332, 2.562, 6.857]], "Sb": [[4.065, 5.342, 11.145], [6.912, 11.273, 8.217], [3.398, 6.759, 5.169], [4.415, 2.967, 6.946], [7.515, 7.227, 12.601], [10.259, 0.288, 0.915], [13.055, 5.454, 5.248], [12.531, 5.147, 0.992], [6.74, 10.095, 1.609], [9.512, 2.158, 8.36], [3.194, 11.046, 9.318], [0.876, 8.062, 10.202], [11.063, 2.762, 11.976], [5.687, 0.187, 10.047], [3.807, 4.497, 0.332], [14.216, 11.168, 3.016], [6.946, 6.96, 7.02], [14.09, 8.863, 14.005], [10.344, 12.504, 11.147], [10.75, 7.841, 5.269], [3.276, 10.532, 4.531], [14.358, 14.228, 0.237], [3.511, 12.423, 0.646], [12.012, 9.416, 8.676], [1.318, 0.207, 5.911], [0.631, 3.357, 2.991], [13.154, 4.288, 9.085], [7.76, 4.344, 6.002], [9.65, 5.897, 9.923], [8.115, 3.765, 0.771], [14.177, 7.44, 3.511], [10.036, 11.605, 5.426], [2.442, 1.45, 12.057], [14.257, 13.563, 10.428], [7.452, 5.976, 2.61], [6.995, 0.407, 5.299], [7.148, 13.14, 13.159], [12.319, 0.43, 4.846], [3.473, 8.499, 13.944], [10.259, 10.119, 12.889]], "Se": [[10.919, 11.794, 8.736], [9.382, 9.607, 3.876], [2.109, 5.486, 12.837], [7.829, 13.655, 8.862], [0.677, 13.647, 2.745], [3.679, 1.517, 3.321], [12.532, 9.69, 6.126], [2.085, 9.9, 2.173], [5.066, 0.022, 14.114], [13.054, 11.021, 0.71], [11.547, 1.343, 9.699], [12.278, 8.557, 12.157], [2.091, 13.226, 11.906], [4.208, 5.639, 7.416], [8.321, 8.283, 0.459], [11.266, 12.842, 3.451], [5.484, 3.897, 12.749], [10.201, 4.98, 14.136], [9.39, 8.023, 7.483], [10.694, 4.54, 7.815], [10.068, 0.777, 6.11], [4.928, 7.849, 11.754], [5.141, 8.759, 4.616], [9.513, 5.217, 4.347], [1.842, 1.714, 0.209], [12.632, 12.781, 12.32], [8.605, 9.112, 11.157], [13.912, 6.64, 8.251], [12.032, 7.499, 1.992], [5.534, 11.204, 10.479], [5.03, 6.575, 1.2], [8.279, 12.087, 0.926], [8.803, 3.653, 11.014], [7.067, 6.063, 9.448], [7.475, 12.216, 5.063], [4.862, 12.241, 2.972], [5.768, 2.721, 9.185], [12.393, 4.991, 11.444], [0.01, 1.752, 11.16], [8.709, 0.921, 13.175], [13.538, 13.248, 6.535], [1.223, 5.76, 2.072], [0.001, 10.352, 9.294], [1.968, 8.559, 6.577], [1.663, 9.967, 12.522], [12.5, 1.672, 0.656]]}}, "structure_relaxed_by_dft": {"cubic_cell_side_angstrom": 14.415, "positions_angstrom": {"As": [[2.194, 0.319, 8.332], [12.499, 3.843, 3.425], [5.775, 2.51, 2.57], [4.506, 14.223, 7.748], [1.08, 4.609, 5.561], [4.429, 13.938, 4.602], [5.931, 4.389, 4.168], [2.23, 2.795, 8.543], [7.325, 0.611, 2.77], [9.359, 2.029, 2.638], [3.131, 8.491, 9.355], [4.321, 11.825, 7.297], [5.165, 10.592, 13.865], [0.281, 2.78, 6.979]], "Sb": [[4.002, 5.343, 11.032], [6.801, 11.328, 8.246], [3.52, 6.631, 4.901], [4.372, 3.146, 6.963], [7.554, 7.538, 12.443], [10.425, 0.114, 0.997], [13.057, 5.706, 5.267], [12.614, 5.109, 1.044], [6.848, 9.748, 1.407], [9.771, 2.244, 8.418], [3.093, 11.188, 9.637], [0.643, 8.109, 10.379], [11.106, 2.902, 12.155], [5.621, 0.09, 10.133], [4.004, 4.61, 0.237], [14.291, 11.189, 2.998], [7.177, 6.761, 6.912], [13.901, 8.889, 14.126], [10.567, 12.78, 11.022], [10.671, 7.798, 5.053], [3.08, 10.336, 4.566], [0.074, 14.293, 0.197], [3.682, 12.446, 0.772], [12.014, 9.447, 8.587], [1.304, 0.526, 5.835], [0.751, 3.579, 3.146], [13.186, 4.227, 9.234], [7.948, 4.097, 5.931], [9.387, 6.162, 10.575], [8.165, 3.555, 0.741], [14.143, 7.699, 3.499], [10.026, 11.421, 5.561], [2.556, 1.709, 12.307], [0.026, 13.92, 10.515], [7.464, 5.85, 2.497], [6.969, 0.289, 5.405], [7.267, 13.009, 13.363], [12.214, 0.312, 4.889], [3.258, 8.688, 13.781], [10.218, 10.447, 12.853]], "Se": [[11.072, 11.875, 8.633], [9.128, 9.604, 3.911], [2.144, 5.338, 12.873], [7.789, 13.636, 8.941], [0.655, 13.67, 2.704], [3.784, 1.339, 3.246], [12.464, 9.727, 6.015], [2.1, 9.962, 2.076], [5.243, 14.391, 14.225], [12.89, 11.016, 0.825], [11.808, 1.47, 9.819], [12.142, 8.748, 12.223], [2.306, 13.566, 11.879], [4.268, 5.766, 7.327], [8.684, 8.175, 0.261], [11.227, 12.701, 3.56], [5.731, 4.34, 12.675], [10.257, 4.818, 14.23], [9.56, 7.822, 7.39], [11.007, 4.412, 7.688], [10.107, 0.38, 6.369], [4.463, 8.043, 11.341], [5.135, 8.77, 4.759], [9.599, 5.21, 4.272], [1.881, 1.766, 0.384], [12.87, 12.759, 12.241], [8.638, 9.536, 11.041], [14.14, 6.593, 8.374], [11.948, 7.456, 1.809], [5.435, 11.595, 10.682], [5.028, 6.702, 1.281], [8.242, 11.974, 1.154], [8.84, 3.609, 11.019], [6.966, 6.324, 9.475], [7.343, 12.125, 5.41], [5.016, 12.106, 3.036], [5.826, 2.751, 9.073], [12.343, 5.133, 11.566], [0.092, 1.94, 11.506], [8.977, 0.615, 13.231], [13.769, 13.359, 6.479], [1.25, 5.991, 2.18], [0.005, 10.289, 9.132], [1.648, 8.274, 5.74], [1.452, 10.24, 12.72], [12.576, 1.587, 0.778]]}}, "run_times": ["melt and quench on a learned NEP in LAMMPS, and an anneal on PET-MAD-S 1.6, 6 runs (100 atoms): 969 to 1,056 s each on 4 vCPUs (AMD EPYC).", "r²SCAN+rVV10 relaxation in VASP, 6 runs (100 atoms): 610 to 2,009 s each on 16 vCPUs (AMD EPYC, Intel Xeon).", "r²SCAN response to a field in VASP, 3 runs (100 atoms): 1,134 to 2,168 s each on 16 vCPUs (Intel Xeon).", "r²SCAN+rVV10 force constants in VASP, 3 runs (100 atoms): 511 to 629 s each on 16 vCPUs (AMD EPYC, Intel Xeon).", "r²SCAN+rVV10 elastic constants in VASP, 6 runs (100 atoms): 760 to 1,451 s each on 16 vCPUs (AMD EPYC, Intel Xeon).", "HSE06 levels in VASP, 4 runs (100 atoms): 166 to 225 s each on 16 vCPUs (AMD EPYC, Intel Xeon).", "r²SCAN optical spectrum in VASP, 4 runs (100 atoms): 588 to 802 s each on 16 vCPUs (AMD EPYC).", "r²SCAN response to a field in VASP, with no result: 8,220 s on 16 vCPUs (AMD EPYC)."]}